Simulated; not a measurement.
{"formula": "Ba6As3O", "space_group": "Cmc2_1", "property": "lattice thermal conductivity", "of": {"temperature_K": 300}, "method": {"name": "the phonons' Boltzmann equation with three-phonon, four-phonon and isotope scattering but none by electrons or spins, and wave-like tunnelling between branches, on forces from r²SCAN+rVV10", "program": "The DFT code, phono3py 4.13 and FourPhonon 1.3, with our own scripts for the force constants", "known_error": "In our test on six metals, against the lattice's part in published calculations that have the electrons' scattering, three came within 15% and three were about 2 to 4 times too high, and four carbides and nitrides that we checked for their high values were 4 to 9 times too high."}, "notes": ["The crystal is taken as perfectly ordered, and any mixing of its elements on one kind of site, as in a solid solution, would usually lower the conductivity, and greatly if their masses differ widely.", "The conductivity is a mean over directions, for the perfect lattice as it is at 0 K, whether or not that survives to this temperature.", "The force constants were fitted to the forces in 70 randomly displaced supercells, without the long-range forces of Born charges, which need a gap.", "The forces are those of the ferromagnetic state that was calculated, at 0 K. Heat that the spins carry is left out, and so is their scattering of phonons. That scattering would lower the lattice's part, above all where the spins are disordered.", "The strongest bonds set the cubic forces' share, which says little of a loosely held atom.", "The carriers' medians are weighted by the heat that each mode carries, and that of the free path needn't be the product of the other two. These medians follow whichever modes still carry the heat, so more scattering can raise them.", "Branches are counted from the lowest at each wavevector.", "The phonons' mesh has 270 wavevectors, and a listed mode's share of the heat is that of all its equivalent wavevectors together. The modes nearest Γ also stand for the longer waves that the mesh misses, so their shares, and those of the lowest frequencies, depend on the mesh.", "Tunnelling between branches is in the conductivity, and is left out of the shares of the heat and of the medians.", "An element's sites are numbered in the order in which the structure lists them.", "The heat capacity and the diffusivity too are the vibrations' alone.", "The supercells' electrons are smeared by 0.2 eV, which weakens any anomaly that comes from the Fermi surface.", "Wavevectors q are in the reciprocal axes of the conventional cell. After ≡ comes the shortest equivalent one.", "The remaining notes are on the crystal's structure and ground state.", "r²SCAN+rVV10 can give a metal moments that are too large, or that the real one lacks, and can choose the wrong order."], "caution": "The crystal's structure or ground state is in some doubt; see the notes after the results.", "structure": {"cell": {"a": 12.676, "b": 15.778, "c": 7.624}, "sites": [["Ba", "4a", 0, 0.0394, 0], ["Ba", "4a", 0, 0.2118, 0.4726], ["Ba", "8b", 0.1502, 0.2598, 0.9932], ["Ba", "8b", 0.1534, 0.4836, 0.4587], ["As", "4a", 0, 0.3788, 0.7374], ["As", "8b", 0.1811, 0.1049, 0.69], ["O", "4a", 0, 0.1807, 0.1399]], "relaxed_in": "r²SCAN+rVV10", "starting_structure": "a calculated one from the Alexandria database"}, "values": {"conductivity_W_per_m_K": 0.88, "conductivity_by_axis_W_per_m_K": {"a": 0.81, "b": 0.73, "c": 1.1}, "isotopically_pure_conductivity_W_per_m_K": 0.88, "conductivity_in_100_nm_grains_W_per_m_K": 0.67, "conductivity_by_axis_within_one_100_nm_grain_W_per_m_K": {"a": 0.63, "b": 0.58, "c": 0.8}, "frequency_below_which_heat_is_carried_in_100_nm_grains_cm-1": {"50%": 26, "90%": 67}, "percent_of_heat_by_the_lowest_three_branches_in_100_nm_grains": 66, "lattice_thermal_diffusivity_mm2_per_s": 0.83, "isochoric_heat_capacity_MJ_per_m3_K": 1.06, "heat_carriers": {"median_free_path_nm": 29, "median_speed_km_per_s": 1.5, "median_lifetime_ps": 15, "percent_of_heat_capacity_that_carries_half_the_heat": 0.7}, "frequency_below_which_heat_is_carried_cm-1": {"50%": 23, "90%": 57}, "percent_of_heat_by_frequency_cm-1": {"0 to 20": 36, "20 to 30": 31, "30 to 40": 16, "40 to 50": 5, "50 to 60": 3, "60 to 70": 3, "70 to 80": 2, "over 80": 5}, "percent_of_heat_by_branch": {"1": 18, "2": 30, "3": 26, "4": 7, "5": 3, "6": 1, "7 to 60": 15}, "modes_that_carry_the_most_heat": [{"branch": 3, "at": "q = (0, 0, 1/9)", "equivalent_wavevectors": 2, "frequency_cm-1": 17, "speed_km_per_s": 3.4, "lifetime_ps": 61, "percent_of_heat": 5.7}, {"branch": 2, "at": "q = (0, 1/3, 1/9)", "equivalent_wavevectors": 4, "frequency_cm-1": 15, "speed_km_per_s": 1.9, "lifetime_ps": 42, "percent_of_heat": 3.0}, {"branch": 3, "at": "q = (1/5, 0, 0)", "equivalent_wavevectors": 2, "frequency_cm-1": 16, "speed_km_per_s": 3.0, "lifetime_ps": 35, "percent_of_heat": 2.9}, {"branch": 2, "at": "q = (1/5, 0, 1/9)", "equivalent_wavevectors": 4, "frequency_cm-1": 13, "speed_km_per_s": 1.7, "lifetime_ps": 61, "percent_of_heat": 2.9}, {"branch": 2, "at": "q = (1/5, 1/3, 1/9)", "equivalent_wavevectors": 8, "frequency_cm-1": 17, "speed_km_per_s": 1.6, "lifetime_ps": 33, "percent_of_heat": 2.8}, {"branch": 3, "at": "q = (1/5, 0, 1/9)", "equivalent_wavevectors": 4, "frequency_cm-1": 22, "speed_km_per_s": 2.9, "lifetime_ps": 21, "percent_of_heat": 2.8}, {"branch": 3, "at": "q = (0, 1/3, 0)", "equivalent_wavevectors": 2, "frequency_cm-1": 22, "speed_km_per_s": 3.0, "lifetime_ps": 23, "percent_of_heat": 2.6}, {"branch": 3, "at": "q = (0, 1/3, 1/9)", "equivalent_wavevectors": 4, "frequency_cm-1": 25, "speed_km_per_s": 2.8, "lifetime_ps": 16, "percent_of_heat": 2.5}], "heat_capacity_weighted_anharmonic_linewidth_percent_of_frequency": 3.0, "cubic_forces_at_classical_thermal_displacements_percent_of_harmonic": 23, "four_phonon_percent_of_heat_carrying_phonons_scattering": 6, "tunnelling_percent_of_conductivity": 16}, "ground_state": {"method": "r²SCAN+rVV10", "program": "dft", "energy_above_hull_meV_per_atom": 73, "magnetic_order": "ferromagnetic", "kind_of_order_is_decided_in_this_method": false}, "notes_on_the_results": {"notes": ["In r²SCAN+rVV10 the crystal has no gap, or one of under 0.1 eV. Heat that electrons carry, which is most of a good metal's, is left out, and so is their scattering of phonons. In our test, InAs, InSb and black phosphorus, whose calculated gaps are under 0.1 eV, came within 13% of their measured conductivities. Cu, TiC and θ-TaN came within 15% of the lattice's part in published calculations that have that scattering, but W was 4 times as high. Al was about 2 to 3.5 times as high as published even without it. TiN, HfN, TaC and NbC, which were checked for their high values, were 4 to 9 times as high as published lattice parts.", "The conductivity would be 5% higher without four-phonon scattering, and 1% lower in the relaxation-time approximation.", "Our own correction for the longest sound waves, which phono3py's mesh samples poorly, gives 13% of the conductivity.", "The grains' walls are taken to scatter every phonon. The conductivity in grains includes 0.14 W/(m K) of tunnelling, which was calculated again with the walls' scattering added to the modes' widths. The values by axis within one grain include tunnelling.", "Tunnelling isn't calculated again for the mean values without four-phonon scattering and with one isotope of each element, but is held at 0.14 W/(m K).", "By the fitted force constants, the lowest optical mode at Γ is 33 cm⁻¹, with 68% of its kinetic energy on Ba (49% on Ba3 and 17% on Ba4) and 31% on As (24% on As1); and the lowest mode of the waves that double the cell, at the zone-boundary point q = (1, 0, 0) ≡ (0, 1, 0), is 19 cm⁻¹, moving the atoms mostly along a, with 71% of its kinetic energy on Ba (35% on Ba4 and 20% on Ba3) and 29% on As (15% on As2 and 14% on As1). Under 40 cm⁻¹ the fit can be off by tens of cm⁻¹, and can hide a weak instability. A mode can be low because its atoms are heavy, so these shares needn't show which atom is held most loosely.", "A separate calculation of its harmonic spectrum, by frozen waves, found no imaginary mode at its own wavevectors.", "The remaining notes are on the crystal's structure and ground state.", "The magnetic order is undecided, since a rougher run with opposed spins, which are slight within the atomic spheres, ended near or below parallel spins and wasn't followed up."]}, "run_times": {"this_property": ["Drawing of randomly displaced supercells: 2 s on 4 vCPUs (Intel Xeon).", "r²SCAN+rVV10 single point, 74 runs (spin-polarised): from 71 s (60 atoms, 2×2×2 k-mesh) to 15 min (100 atoms, 12 k-points) on 16 vCPUs, summing to 5.9 h.", "phono3py and FourPhonon, phonon Boltzmann transport with three-phonon scattering and randomly sampled four-phonon processes, after a fit of force constants to given forces (20 atoms, 270 three-phonon q-points): 7.0 min on 16 vCPUs (AMD EPYC).", "Together these used 97 vCPU-hours."]}}